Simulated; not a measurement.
{"formula": "K3LiZn2H8", "space_group": "P-3m1", "property": "elastic stiffness", "method": {"name": "r²SCAN, from the stresses under strains of about 1% with the atoms relaxed, at 0 K", "program": "dft", "known_error": "In our tests of r²SCAN on semiconductors and insulators without moments, the bulk modulus was typically 6% from the measured one (167 crystals), and the shear modulus 4%, mostly too high (57)."}, "notes": ["The constants are the independent ones, in Voigt's notation, with x along a and y in the plane of a and b.", "The first three moduli are a polycrystal's, as Hill's means of Reuss's and Voigt's bounds, and they give the sound speeds and the Debye temperature. The hydrostatic bulk modulus is a single crystal's, in the limit of zero pressure. The minimum conductivity is Cahill's estimate of what vibrations alone would carry in the same solid fully disordered, at high temperature, and isn't the crystal's.", "An elastically stable crystal can still have unstable vibrations.", "The remaining notes are on the crystal's structure and ground state.", "The gap in r²SCAN is typically 20 to 30% too narrow, by our tests."], "structure": {"cell": {"a": 5.59, "c": 7.397}, "sites": [["K", "1a", 0, 0, 0], ["K", "2d", "1/3", "2/3", 0.3245], ["Li", "1b", 0, 0, 0.5], ["Zn", "2d", "1/3", "2/3", 0.7559], ["H", "2d", "1/3", "2/3", 0.972], ["H", "6i", 0.1746, 0.8254, 0.6687]], "relaxed_in": "r²SCAN", "starting_structure": "a calculated one from the Alexandria database"}, "values": {"bulk_modulus_GPa": 22.3, "shear_modulus_GPa": 15.2, "young_modulus_GPa": 37.2, "poisson_ratio": 0.22, "elastically_stable": true, "elastic_constants_GPa": {"C11": 46.3, "C12": 16.1, "C13": 5.9, "C33": 52.9, "C44": 12.1, "C14": 0.9}, "density_g_per_cm3": 2.18, "hydrostatic_bulk_modulus_GPa": 22.3, "bulk_modulus_bounds_GPa": [22.3, 22.3], "shear_modulus_bounds_GPa": [14.7, 15.7], "universal_anisotropy_index": 0.33, "bulk_over_shear_modulus": 1.47, "young_moduli_along_x_y_z_GPa": [40.3, 40.3, 51.8], "linear_compressibilities_along_x_y_z_per_TPa": [14.5, 14.5, 15.7], "longitudinal_sound_speed_km_per_s": 4.42, "transverse_sound_speed_km_per_s": 2.64, "mean_sound_speed_km_per_s": 2.92, "debye_temperature_K": 359, "minimum_lattice_thermal_conductivity_W_per_m_K": 0.92}, "ground_state": {"method": "r²SCAN", "program": "dft", "energy_above_hull_meV_per_atom": 4, "magnetic_order": "none"}, "run_times": {"this_property": ["r²SCAN relaxation in a fixed cell for the elastic constants, 5 runs (14 atoms, 108 k-points): from 3 s (1 step) to 6 s (5 steps) on 16 vCPUs (AMD EPYC), summing to 22 s."]}}